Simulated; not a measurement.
{"formula": "La6Sb3As2Se", "space_group": "C2/m", "property": "orbital make-up of the electronic states", "method": {"name": "r²SCAN+rVV10, with Löwdin's projections of the states", "program": "our DFT code", "known_error": "In our tests on 61 crystals, our DFT code and VASP agreed within 0.05 eV on a centre and 1 point on a share nine times in ten, but another choice of orbitals often changes a share by 10 to 60% of itself, and typically moves a centre by 0.1 eV, or by 0.3 for an early metal's d and 0.7 for a metal's p."}, "notes": ["Our DFT code projects the states on free atoms' orbitals, made orthogonal by Löwdin's method, and our own script averages over energy, so counts and shares are approximate.", "A shell's centre is the mean energy of the middle 80% of its filled states, over all its element's atoms, and its marks are the means around their 10% and 90% points. Its count includes its share of the bonds, so a formally empty shell has one too.", "Energies are from the Fermi level, and states are counted down to −12 eV, or −17 for La 5d, Sb 5s, Sb 5p, As 4s, As 4p and Se 4p. A shell may have gaps between its marks, so its centre is a mean and needn't be a level. Weight in a distant band can pull a mark far out, and the centre too.", "Densities of states are of both spins, and are converged to about 5%, except beside narrow peaks and in dips. Those at the Fermi level are averaged over about 0.1 eV, so beside a steep edge they take in its tail.", "The rest of the states lies in shells that aren't named, such as most elements' outer s, or in no orbital, as between the atoms. Most metals' empty p shells aren't projected on, so their neighbours' counts and shares take in part of that weight.", "The d shell of La is wide enough to take in part of the neighbours' states, so its weight in the filled states and at the Fermi level can be too high.", "The f shell of La is empty in the free atom, so its count is mixed in from other states, and its weight in the filled states and at the Fermi level depends much on the projection.", "These states are calculated without spin–orbit coupling, which would split Sb 5p and Se 4p."], "structure": {"cell": {"a": 19.536, "b": 4.477, "c": 8.972, "beta": 103.35}, "sites": [["La", "4i", 0.166, 0, 0.5936], ["La", "4i", 0.1702, 0, 0.0754], ["La", "4i", 0.496, 0, 0.2519], ["Sb", "2a", 0, 0, 0], ["Sb", "4i", 0.3349, 0, 0.6661], ["As", "4i", 0.334, 0, 0.1681], ["Se", "2c", 0, 0, 0.5]], "relaxed_in": "r²SCAN+rVV10", "starting_structure": "a calculated one from the Alexandria database"}, "values": {"filled_shells": {"La 5d": {"electrons_per_atom": 2.0, "centre_eV": null, "lower_mark_eV": null, "upper_mark_eV": -1.1}, "La 4f": {"electrons_per_atom": 0.2, "centre_eV": -1.84, "lower_mark_eV": -4.5, "upper_mark_eV": -0.8}, "Sb 5s": {"electrons_per_atom": 1.5, "centre_eV": -8.9, "lower_mark_eV": -9.1, "upper_mark_eV": -8.6}, "Sb 5p": {"electrons_per_atom": 3.7, "centre_eV": -2.05, "lower_mark_eV": -3.1, "upper_mark_eV": -1.3}, "As 4s": {"electrons_per_atom": 1.5, "centre_eV": -10.34, "lower_mark_eV": -10.5, "upper_mark_eV": -10.0}, "As 4p": {"electrons_per_atom": 3.8, "centre_eV": -2.36, "lower_mark_eV": -3.2, "upper_mark_eV": -1.5}, "Se 4p": {"electrons_per_atom": 4.6, "centre_eV": -4.05, "lower_mark_eV": -4.4, "upper_mark_eV": -3.0}}, "states_at_the_fermi_level_per_eV_per_atom": 0.22, "mean_states_per_eV_per_atom_in_ranges_from_the_fermi_level": {"−1.5 to 0 eV": 0.29, "−0.3 to 0 eV": 0.18, "0 to 0.3 eV": 0.32, "0 to 1.5 eV": 0.66}, "shares_at_the_fermi_level_percent": {"La 5d": 74, "La 4f": 10, "Sb 5p": 7, "As 4p": 4, "Se 4p": 1, "the rest": 3}, "states_at_the_fermi_level_per_eV_per_atom_of_its_element": {"La 5d": 0.33, "La 4f": 0.043, "Sb 5s": 0.001, "Sb 5p": 0.067, "As 4s": 0.001, "As 4p": 0.052, "Se 4p": 0.033}}, "ground_state": {"method": "r²SCAN+rVV10", "program": "our DFT code", "energy_above_hull_meV_per_atom": 19, "magnetic_order": "none"}, "notes_on_the_results": {"notes": ["Part of La 5d lies far down, among the s bands, which pull its lower mark down to −7.8 eV, and can pull its centre too, which comes out at −2.69 eV, so neither is given as a value.", "Within 1.5 eV of the Fermi level the density of states, per eV and atom and averaged over about 0.1 eV, is highest (1.48) at the upper end of that range. Within 1.5 eV of the Fermi level it is lowest (0.042) at −0.65 eV."]}, "run_times": {"this_property": ["Our DFT code, r²SCAN+rVV10 single point with density of states (12 atoms, 256 k-points, 1,800-point k-mesh for the density of states): 2.0 min on 16 vCPUs (AMD EPYC)."]}}